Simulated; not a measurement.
{"formula": "Cs4Mg3H10", "space_group": "Cmce", "property": "point defect", "of": {"defect": "interstitial H"}, "method": {"name": "HSE06 supercell at one k-point, with the atoms held where r²SCAN left them after a search in PBEsol, and corrected for its size", "program": "VASP 6.6.1, with our DFT code for the band gap and the permittivities, and pydefect 0.10.1 for the correction", "known_error": "Hydrogen's levels were 0.09 eV from measured ones on average in eight semiconductors, though in wide gaps it came out deep where a shallow state is also seen."}, "notes": ["Charges from +1 to −1 were calculated, in a supercell of 102 atoms whose images lie 11.9 Å apart. There, at one mean-value k-point, away from Γ, VASP relaxed eleven defect structures with PBEsol, and then, with r²SCAN, the best at each charge that the defect held. A relaxation stops, often at its first step in the second functional, once it is predicted to gain under 4 meV more in the first or 8 meV in the second, and that gain is counted. One that runs out of steps may have up to 50 meV left. The size correction (after Kumagai and Oba) uses a static permittivity of 7.1 to 9.8 by axis.", "Only its likeliest places were calculated, so a lower one may have been missed. Only the nearest neighbours are listed, so longer bonds may be left out.", "The remaining notes are on the crystal's structure and ground state.", "The measured crystal that matches it was made under high pressure, and may be only metastable at normal pressure.", "The gap in r²SCAN is typically 20 to 30% too narrow, by our tests."], "caution": "Some of these results are doubtful; see the notes after them.", "structure": {"cell": {"a": 6.236, "b": 14.729, "c": 13.708}, "sites": [["Cs", "8f", 0, 0.0464, 0.3609], ["Cs", "8f", 0, 0.2459, 0.1056], ["Mg", "4a", 0, 0, 0], ["Mg", "8f", 0, 0.1168, 0.8441], ["H", "8e", 0.25, 0.3918, 0.25], ["H", "8f", 0, 0.0235, 0.1416], ["H", "8f", 0, 0.2553, 0.3535], ["H", "16g", 0.2056, 0.0945, 0.9603]], "relaxed_in": "r²SCAN", "starting_structure": "a measured one, of the deuterated compound, from the Crystallography Open Database"}, "values": {"host_band_gap_eV": 4.27, "stable_charges": [1, -1], "transition_levels": [{"charges": "+1/-1", "above_valence_band_eV": 2.68, "below_conduction_band_eV": 1.58}]}, "ground_state": {"method": "r²SCAN", "program": "our DFT code", "energy_above_hull_meV_per_atom": 0, "magnetic_order": "none"}, "notes_on_the_results": {"notes": ["VASP then ran HSE06 on three of the defect's structures and on the perfect cell, with the atoms held. Those are the states that were stable in r²SCAN or might become so, and the hybrid hasn't tested any other charge. The valence-band top is the perfect cell's highest level, moved by r²SCAN's step from its k-point to the true top, and the gap of 4.3 eV is HSE06's by our DFT code.", "As the Fermi level rises through the gap, the defect's charge goes from +1 to −1. (+1/−1) lies 2.68 eV above the valence-band top and 1.58 eV below the conduction-band bottom. It takes more than one electron at once (negative U), and there the charge 0 lies 0.12 eV higher.", "Counting from the valence-band top, the study from r²SCAN's energies, in the same gap, has (+1/−1) at 2.66 eV.", "At a charge of −1, it has 4 Cs at 2.73 Å and 4 H at 2.84 to 3.08 Å. At a charge of +1, it has 1 H at 0.75 Å, and one H atom has moved 0.8 Å off its site.", "HSE06 often makes so wide a gap too narrow, by a few tenths of an eV or, in the widest, by over 2 eV, so levels may lie further from one edge or both than is given, and one just inside the true gap may be missed."]}, "run_times": {"this_property": ["Our DFT code, r²SCAN single point (34 atoms, 16 k-points): 19 s on 4 vCPUs (Intel Xeon).", "Our DFT code, HSE06 single point with band energies (34 atoms, 12 k-points, bands at 2 k-points): 2.5 min on 16 vCPUs (AMD EPYC).", "Our DFT code, r²SCAN single point with band energies (34 atoms, 40 k-points, bands at 4 k-points): 7 s on 16 vCPUs (AMD EPYC).", "Our DFT code, r²SCAN DFPT Γ-point phonons, permittivity and Born charges with their ground state (34 atoms, 16 k-points, further k-points of its own for the field's response): 74 s on 16 vCPUs (AMD EPYC).", "pydefect, finite-size charge corrections, 13 runs: 2 to 3 s each on 4 vCPUs (AMD EPYC), summing to 28 s.", "Its runs, timed or not, include those on the perfect crystal, and the semilocal search for the defect's structures."]}}